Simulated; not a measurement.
{"formula": "Pd6In2As", "space_group": "P-62m", "property": "Bader charges", "method": {"name": "r²SCAN, with Bader's analysis of the density", "program": "our DFT code", "known_error": "In our tests on over 100 crystals, our DFT code's and VASP's mean charges of an element differed by 0.01 e in the median, and by about 0.3 e at most, in perchlorates, where our DFT code's match a calculation with all the electrons."}, "notes": ["Sites are numbered by element in the order of the structure's list, and are given only where an element's atoms differ by 0.05 e or more.", "A Bader charge is not an oxidation state: in a salt it's usually smaller, and in an alloy it also counts how the atoms share the space.", "Our own script averages the atoms' charges, and gives any maximum of the density on a bond between two like atoms of a non-metal or metalloid to those atoms.", "Electrons between the atoms, as in an electride, count as an atom's unless the density has a maximum there."], "values": {"mean_charges_e": {"Pd": -0.26, "In": 0.69, "As": 0.17}, "charges_of_unlike_sites_e": {"Pd1": -0.23, "Pd2": -0.29}, "mean_basin_volumes_Å3": {"Pd": 17.3, "In": 15.5, "As": 13.7}}, "structure": {"cell": {"a": 7.076, "c": 3.419}, "sites": [["Pd", "3f", 0.254, 0, 0], ["Pd", "3g", 0.6129, 0, 0.5], ["In", "2c", "1/3", "2/3", 0], ["As", "1b", 0, 0, 0.5]], "relaxed_in": "r²SCAN", "starting_structure": "a calculated one from the Alexandria database"}, "ground_state": {"method": "r²SCAN", "program": "our DFT code", "energy_above_hull_meV_per_atom": 45, "magnetic_order": "none"}, "run_times": {"this_property": ["Our DFT code, r²SCAN single point with Bader charges (9 atoms, 735 k-points): 35 s on 4 vCPUs (AMD EPYC)."]}}